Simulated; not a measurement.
{"formula": "NdS", "space_group": "Fm-3m", "property": "plasma frequency and Fermi velocity", "method": {"name": "r²SCAN", "program": "Our DFT code and BoltzTraP2 26.3.1", "known_error": "In our tests on 28 metals, its plasma frequencies missed the measured ones by 13% in the median and were mostly too high, most of all in the magnets Fe and FeSn, at 1.7 and 2.6 times the measured."}, "notes": ["BoltzTraP2 interpolated the bands from 145 irreducible k-points. The sums over the Fermi surface are at 300 K, without spin–orbit coupling. The plasma frequency is Drude's, unscreened. All electrons are taken to have one mean free path λ, which isn't calculated. Correlations that make electrons heavier are left out.", "The remaining notes are on the crystal's structure and ground state.", "Nd is calculated as trivalent, with its 4f electrons held in the core, so their moment and levels are left out. Its PAW file is pslibrary's, regenerated with an added f projector that was set by agreement with VASP."], "values": {"plasma_frequency_eV": 6.77, "rms_fermi_velocity_1e5_m_per_s": 9.58, "resistivity_times_mean_free_path_1e-16_ohm_m2": 10.8}, "structure": {"cell": {"a": 5.754}, "sites": [["Nd", "4a", 0, 0, 0], ["S", "4b", 0.5, 0.5, 0.5]], "relaxed_in": "r²SCAN", "starting_structure": "a measured one from the Crystallography Open Database"}, "ground_state": {"method": "r²SCAN", "program": "our DFT code", "energy_above_hull_meV_per_atom": 0, "magnetic_order_without_4f_moments": "none"}, "run_times": {"this_property": ["Our DFT code, r²SCAN single point with band energies, 3 runs (2 atoms, 1,024 k-points): from 3 s (bands at 145 k-points) to 4 s (bands at 320 k-points) on 4 vCPUs (AMD EPYC), summing to 11 s.", "BoltzTraP2, band interpolation and Boltzmann transport, 2 runs (2 atoms, 3 bands): 9 s (72 irreducible k-points) and 9 s (145 irreducible k-points) on 4 vCPUs (Intel Xeon).", "Together these used 1.9 vCPU-minutes."]}}